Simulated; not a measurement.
{"formula": "Na3WO4Cl", "space_group": "P4/nmm", "property": "relaxed structure and ground state", "method": {"name": "RPBE", "program": "dft", "in_general": "The crystal is relaxed with density functional theory in a plane-wave PAW code, using RPBE, a GGA functional, with spin. DFT starts from a learned potential's guess (PET-MAD or PET-OMat) where that lies near the starting structure, and from the starting structure too where the guess goes far. A few collinear magnetic orders are tried wherever a moment survives, and the relaxation keeps the starting symmetry unless such an order lowers it. All this is at 0 K, for perfectly ordered crystals, without zero-point energy, spin–orbit coupling, a Hubbard U or long-range dispersion forces."}, "structure": {"origin_choice": 2, "cell": {"a": 7.771, "c": 5.535}, "sites": [["Na", "2c", 0.25, 0.25, 0.3686], ["Na", "4d", 0, 0, 0], ["W", "2b", 0.75, 0.25, 0.5], ["O", "8i", 0.25, 0.5637, 0.306], ["Cl", "2c", 0.25, 0.25, 0.8535]], "relaxed_in": "RPBE", "starting_structure": "a measured one from the Crystallography Open Database", "before_relaxation": {"space_group": "P4/nmm", "origin_choice": 2, "cell": {"a": 7.518, "c": 5.36}, "sites": [["Na", "2c", 0.25, 0.25, 0.3603], ["Na", "4d", 0, 0, 0], ["W", "2b", 0.75, 0.25, 0.5], ["O", "8i", 0.25, 0.5611, 0.3019], ["Cl", "2c", 0.25, 0.25, 0.8435]]}}, "values": {"volume_Å3_per_atom": 18.57, "density_g_per_cm3": 3.5, "formation_energy_eV_per_atom": -2.042, "band_gap_eV": 4.68, "least_direct_gap_eV": 4.69, "magnetic_order": "none"}, "measured": ["Measured at an unlisted temperature: a = 7.518 Å and c = 5.360 Å (Han et al., Journal of Solid State Chemistry, 2016; COD 1561544). The relaxed volume is 10.3% larger. In the measured cell, the relaxed fractional coordinates put every atom within 0.06 Å of its measured place."], "notes_on_the_results": {"notes": ["Relaxed Na₃WO₄Cl: space group P4/nmm, 18 atoms in the primitive cell, 18.57 Å³ per atom, 3.50 g/cm³", "Neighbours: Na1 has 4 O at 2.46 Å and 2 Cl at 2.68 and 2.85 Å [NaO₄Cl₂ octahedron, angles 82 to 98°]. Na2 has 4 O at 2.62 Å and 2 Cl at 2.86 Å [NaO₄Cl₂ octahedron, angles 79 to 101°]. W has 4 O at 1.80 Å [WO₄ tetrahedron]. O has 1 W at 1.80 Å and 3 Na (1 at 2.46 and 2 at 2.62 Å). Cl has 6 Na (1 at 2.68, 1 at 2.85 and 4 at 2.86 Å). The shortest Na–Na distance is 3.42 Å and Na–W 3.90 Å.", "Formation energy: −2.042 eV per atom, from bcc Na (space group Im-3m), bcc W (space group Im-3m), O₂ molecules and Cl₂ molecules.", "Magnetism: no moments survive from a start with parallel spins.", "Band gap (RPBE): 4.68 eV, indirect, from A to Γ. The least direct gap is 4.69 eV, at Γ."]}, "run_times": {"this_calculation": ["RPBE single point, 2 runs (18 atoms): 13 s (45 k-points, spin-polarised) and 19 s (175 k-points) on 4 vCPUs (Intel Xeon).", "RPBE relaxation (18 atoms, 45 k-points, 7 steps): 18 s on 4 vCPUs (Intel Xeon).", "RPBE single point with band energies, 2 runs (18 atoms, 36 k-points): 14 s (bands at 23 k-points) and 21 s (bands at 39 k-points) on 4 vCPUs (Intel Xeon).", "Together these used 5.7 vCPU-minutes."]}}